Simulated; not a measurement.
{"material": "Ca on CdTe(001)", "family": "semiconductors under one contact", "design": {"semiconductor": "CdTe", "face": "(001)", "contact": "Ca"}, "name": "Ca on CdTe(001)", "semiconductor": "CdTe", "semiconductor_face": "(001)", "contact": "Ca", "contact_structure": "fcc", "contact_space_group": "Fm-3m", "spin": "none, so any magnetic order is left out", "terminating_element": null, "segregated_element": null, "method": "Periodic cells of alternating semiconductor and contact, each with two interfaces and its own orientation of the contact, which takes the strain. The learned potential PET-MAD chose each cell's endings and arrangement. Our DFT code then relaxed all but the semiconductor's middle in r²SCAN (PAW, 480 eV). A barrier joins r²SCAN's Fermi level to the bulk's HSE06 band edges through the electrostatic potential in that middle, with spin–orbit coupling in the valence edge. It and the interface energy are means of the cell's two interfaces. The interface energy is against the bulk semiconductor and the strained contact, whose strain energy is the learned potential's, at the chemical potentials given, which are in the middle of any range that is left free, and against the pure element for any added atoms. That with no reservoir has each cell at the potentials that favour it least, of those that the two crystals allow. A relaxation has settled once its forces are under 0.12 eV/Å and the next step promises under 0.03 eV, or once they are under 0.35 eV/Å and two steps have gained under 0.03 eV.", "check_against_measurements": {"summary": "The calculated electron barriers were compared with 84 published values, for cleanly laid metals and a few silicides on 16 semiconductors, and their difference between two semiconductors under one contact was 0.42 eV off (root mean square), or 0.38 eV without two partly finished cases. Diamond, SiC, GaN and ZnO were then set aside, as their barriers had been 0.6 to 1.2 eV off in separate checks of changing the contact, and on the other eleven it was 0.30 eV off, against 0.58 eV for predicting none, with barriers that were 0.16 eV too low on average, and nearly 0.4 eV on ZnS, ZnTe and CdTe. The difference between two contacts on one III–V crystal was worse than predicting none, and so was that between two nitrides or other such compounds on Si or Ge. On Ge, counting a later comparison, six of the seven contacts that were calculated under 0.35 eV measure 0.49 to 0.60. The ordered alloys, InAs, GaSb, AlSb, AlP, BP, BAs, BeTe, CdSe, the polar faces of CdS, compound contacts on any of these but Si and Ge, hole barriers, interface energies and the effect of changing the face are unchecked.", "properties": {"electron barrier": {"bar": "missed, with an error in a change of 0.42 eV, against a bar of 0.40 and 1.50 for predicting no change, once two partly finished cases are counted", "least_change_taken_as_resolved": "0.45 eV"}}, "failed": {"a barrier's change between two contacts on one III–V crystal": "an error in a change of 0.22 eV, against a bar of 0.40 and 0.17 for predicting no change", "a barrier's change between two nitrides or other such compounds on Si or Ge": "an error in a change of 0.36 eV, against a bar of 0.40 and 0.26 for predicting no change"}}, "notes": ["every interface is clean and at 0 K; the search lets the outer 3 to 4 Å of each crystal mix, which for a reactive metal can take up most or all of the contact, as that may be only 11 Å thick", "the search is short and can miss the lowest arrangement, and the barriers have no image lowering or band bending", "the k-mesh is shifted to leave out the zone's centre, so states at a band's very edge aren't sampled; a negative barrier means that the Fermi level lies in the band, and its size is rough", "VASP supplied the band edges' small steps from the k-mesh to the true extrema, and the spin–orbit shift"], "caution": "Some of these results are doubtful; see the notes after them.", "electron_barrier_eV": -0.37, "hole_barrier_eV": 1.61, "hse06_band_gap_eV": 1.24, "interface_energy_J_per_m2": -3.44, "interface_energy_with_no_reservoir_J_per_m2": -3.01, "values_are": "means over the cells", "cells_without_a_result": 0, "barrier_standard_error_eV": 0.26, "barrier_standard_error_is": "from the difference between a cell's two interfaces", "chemical_potentials_against_the_elements_eV": {"Cd": -0.57, "Te": -0.57, "Ca": 0.0}, "cells": [{"contact_face": "(100)", "contact_strains_percent": [5.4, 5.4], "area_angstrom2": 86.1, "formula": "Ca29Cd27Te35", "electron_barrier_eV": -0.37, "hole_barrier_eV": 1.61, "interface_energy_J_per_m2": -3.44, "rough_electron_barriers_at_the_semiconductors_upper_and_lower_faces_from_the_field_in_its_middle_eV": [-0.63, -0.11], "depth_of_the_deepest_atom_whose_bonding_differs_from_the_bulks_angstrom": 5.2, "k_mesh": [4, 4, 1], "largest_force_eV_per_angstrom": 0.11, "relaxation_settled": true, "thickest_mixed_layer_angstrom": 9.4, "contact_atoms": 29, "contact_atoms_over_3.6_angstrom_from_the_semiconductors": 0, "structure_from_the_learned_potential": {"lattice_angstrom": [[9.278, 0.0, 0.0], [0.0, 9.278, 0.0], [-2.423, 0.534, 36.78]], "species": ["Te", "Cd", "Te", "Ca", "Ca", "Te", "Ca", "Cd", "Ca", "Te", "Ca", "Te", "Ca", "Cd", "Ca", "Te", "Ca", "Cd", "Ca", "Ca", "Te", "Te", "Te", "Te", "Cd", "Cd", "Cd", "Cd", "Te", "Te", "Te", "Te", "Cd", "Cd", "Cd", "Cd", "Te", "Te", "Te", "Te", "Cd", "Cd", "Cd", "Cd", "Te", "Te", "Te", "Te", "Cd", "Cd", "Cd", "Cd", "Te", "Te", "Te", "Te", "Cd", "Cd", "Cd", "Cd", "Te", "Te", "Te", "Te", "Ca", "Ca", "Cd", "Ca", "Cd", "Ca", "Te", "Te", "Ca", "Te", "Te", "Ca", "Ca", "Te", "Ca", "Ca", "Cd", "Ca", "Ca", "Ca", "Ca", "Ca", "Ca", "Ca", "Ca", "Ca", "Ca"], "cartesian_positions_angstrom": [[5.21, 3.749, -17.14], [1.985, 1.677, -17.996], [9.542, 5.46, -15.958], [1.939, 7.548, -14.251], [3.214, 3.831, -14.743], [4.986, 7.452, -14.393], [7.66, 9.39, -13.943], [1.303, 1.271, -15.124], [8.978, 3.792, -13.247], [5.937, 2.889, -13.194], [4.134, 0.552, -12.241], [2.242, 5.209, -12.016], [5.325, 5.683, -11.55], [1.034, 0.992, -12.272], [0.209, 7.485, -11.16], [6.629, 8.424, -11.06], [7.454, 1.908, -10.405], [8.037, 4.91, -9.835], [2.304, 4.624, -8.889], [2.27, 0.146, -8.899], [4.586, 2.348, -8.575], [4.475, 6.922, -8.413], [0.143, 7.012, -8.119], [0.155, 2.43, -8.066], [6.88, 2.332, -6.553], [6.8, 6.954, -6.62], [2.64, 2.324, -6.39], [2.51, 6.946, -6.411], [6.959, 4.639, -4.92], [6.959, 9.278, -4.92], [2.32, 4.639, -4.92], [2.32, 9.278, -4.92], [0.0, 0.0, -3.28], [0.0, 4.639, -3.28], [4.639, 0.0, -3.28], [4.639, 4.639, -3.28], [0.0, 2.32, -1.64], [0.0, 6.959, -1.64], [4.639, 2.32, -1.64], [4.639, 6.959, -1.64], [2.32, 6.959, 0.0], [2.32, 2.32, 0.0], [6.959, 6.959, 0.0], [6.959, 2.32, 0.0], [2.32, 9.278, 1.64], [2.32, 4.639, 1.64], [6.959, 9.278, 1.64], [6.959, 4.639, 1.64], [4.639, 4.639, 3.28], [4.639, 0.0, 3.28], [9.278, 4.639, 3.28], [9.278, 0.0, 3.28], [4.639, 6.959, 4.92], [4.639, 2.32, 4.92], [9.278, 6.959, 4.92], [9.278, 2.32, 4.92], [6.969, 2.429, 6.548], [6.918, 7.088, 6.444], [2.319, 2.209, 6.576], [2.342, 6.836, 6.416], [2.498, 4.647, 8.308], [7.099, 4.84, 8.353], [2.431, 9.073, 8.267], [6.819, 9.332, 8.398], [-0.048, 7.25, 8.789], [4.669, 6.961, 9.1], [-0.426, 1.785, 9.961], [5.045, 3.141, 9.98], [2.447, 1.454, 10.819], [1.243, 4.331, 11.133], [4.25, 5.636, 12.066], [-0.441, 6.952, 11.829], [5.614, 8.288, 13.331], [6.483, 1.896, 12.547], [2.782, 9.144, 14.489], [0.039, 0.525, 13.057], [7.112, 4.92, 13.445], [0.587, 3.434, 14.124], [3.721, 2.771, 13.639], [1.367, 6.389, 14.488], [7.428, 7.829, 15.978], [4.601, 9.502, 16.979], [10.216, 8.852, 17.138], [4.945, 5.719, 16.442], [2.071, 3.168, 16.912], [7.409, 2.149, 15.937], [2.163, 1.212, 20.389], [7.192, 8.859, 19.286], [4.048, 7.024, 19.928], [8.572, 5.443, 17.964], [5.809, 3.175, 19.61]]}, "structure_relaxed_in_r2scan": {"lattice_angstrom": [[9.278, 0.0, 0.0], [0.0, 9.278, 0.0], [-2.235, 0.446, 36.839]], "species": ["Te", "Cd", "Te", "Ca", "Ca", "Te", "Ca", "Cd", "Ca", "Te", "Ca", "Te", "Ca", "Cd", "Ca", "Te", "Ca", "Cd", "Ca", "Ca", "Te", "Te", "Te", "Te", "Cd", "Cd", "Cd", "Cd", "Te", "Te", "Te", "Te", "Cd", "Cd", "Cd", "Cd", "Te", "Te", "Te", "Te", "Cd", "Cd", "Cd", "Cd", "Te", "Te", "Te", "Te", "Cd", "Cd", "Cd", "Cd", "Te", "Te", "Te", "Te", "Cd", "Cd", "Cd", "Cd", "Te", "Te", "Te", "Te", "Ca", "Ca", "Cd", "Ca", "Cd", "Ca", "Te", "Te", "Ca", "Te", "Te", "Ca", "Ca", "Te", "Ca", "Ca", "Cd", "Ca", "Ca", "Ca", "Ca", "Ca", "Ca", "Ca", "Ca", "Ca", "Ca"], "cartesian_positions_angstrom": [[5.429, 3.903, -17.518], [1.976, 1.806, -17.994], [9.5, 5.58, -15.913], [1.922, 7.586, -14.169], [3.386, 4.109, -15.02], [4.877, 7.297, -14.573], [7.658, 9.244, -14.066], [1.554, 1.368, -15.135], [9.12, 3.734, -13.242], [6.137, 2.759, -13.781], [4.149, 0.728, -12.386], [2.196, 5.283, -11.992], [5.289, 5.309, -11.428], [0.961, 0.859, -12.399], [0.156, 7.459, -11.038], [6.527, 8.194, -11.3], [7.455, 1.667, -10.505], [8.195, 4.67, -9.875], [2.371, 4.511, -8.608], [2.363, 0.398, -8.603], [4.488, 2.56, -9.9], [4.483, 7.001, -8.346], [0.152, 6.955, -8.058], [-0.056, 2.445, -8.086], [6.583, 2.327, -6.612], [6.809, 6.962, -6.58], [3.804, 2.344, -6.276], [2.549, 6.958, -6.316], [6.959, 4.639, -4.92], [6.959, 9.278, -4.92], [2.32, 4.639, -4.92], [2.32, 9.278, -4.92], [0.0, 0.0, -3.28], [0.0, 4.639, -3.28], [4.639, 0.0, -3.28], [4.639, 4.639, -3.28], [0.0, 2.32, -1.64], [0.0, 6.959, -1.64], [4.639, 2.32, -1.64], [4.639, 6.959, -1.64], [2.32, 6.959, 0.0], [2.32, 2.32, 0.0], [6.959, 6.959, 0.0], [6.959, 2.32, 0.0], [2.32, 9.278, 1.64], [2.32, 4.639, 1.64], [6.959, 9.278, 1.64], [6.959, 4.639, 1.64], [4.639, 4.639, 3.28], [4.639, 0.0, 3.28], [9.278, 4.639, 3.28], [9.278, 0.0, 3.28], [4.639, 6.959, 4.92], [4.639, 2.32, 4.92], [9.278, 6.959, 4.92], [9.278, 2.32, 4.92], [6.992, 2.432, 6.673], [6.902, 6.829, 6.674], [2.33, 2.114, 6.576], [2.305, 6.715, 6.415], [2.757, 4.488, 8.236], [7.651, 4.415, 8.877], [2.283, 9.003, 8.27], [6.393, 9.793, 8.814], [-0.539, 7.722, 8.872], [4.754, 7.011, 8.903], [-0.68, 1.845, 10.211], [5.083, 3.119, 10.066], [2.243, 1.577, 10.728], [1.031, 4.497, 10.861], [4.167, 5.777, 11.965], [-0.499, 7.077, 11.908], [5.533, 8.337, 13.38], [6.432, 1.994, 12.807], [2.722, 9.347, 14.458], [-0.025, 0.6, 13.127], [7.073, 5.06, 13.626], [0.556, 3.558, 13.992], [3.624, 2.953, 13.541], [1.667, 6.423, 14.264], [7.26, 7.736, 16.078], [4.586, 9.47, 17.036], [10.252, 8.726, 17.145], [4.813, 5.529, 16.639], [2.028, 3.11, 16.799], [7.412, 2.169, 16.057], [2.396, 1.224, 20.389], [7.372, 8.899, 19.323], [4.316, 7.106, 19.9], [8.498, 5.404, 17.944], [5.99, 3.048, 19.925]]}}], "notes_on_the_results": {"notes": ["in cell 1 the two interfaces together are rich in the semiconductor's anions, as the search could choose among a face's endings and add atoms; a real contact with fewer to draw on could have another barrier", "in cell 1 none of the contact's atoms is clear of the semiconductor's, so the Fermi level is the reacted layer's, which needn't be a metal", "at electron barriers under 0.12 eV the Fermi level is inside r²SCAN's own conduction band, whose electrons may hold the barrier up", "in its cell the two crystals have mixed, so the interface isn't abrupt: the barrier there is that of the mixed layer found, and not of the contact's own crystal and face, and the interface energy includes the heat of that reaction, as far as this thin cell and short search let it go", "the search could add or remove atoms at the chemical potentials given, as if from a reservoir, and the interface energy includes what that gained; had the two crystals been their only source, with pure elements left over, the same cells would give −3.01 J/m², or less if those elements reacted in turn", "in cell 1 the thin contact has sheared, changed its structure or lost its order, as most atoms in its middle have left its crystal's sites, and the interface energy includes what that gained", "the calculated gap is 0.2 to 0.4 eV narrower than the measured one"]}, "run_times": ["structure search with the learned potential PET-MAD, 2 runs (70 to 91 atoms): 505 to 554 s each on 16 vCPUs (AMD EPYC).", "r²SCAN relaxation in our DFT code (91 atoms): 314 s on 16 vCPUs (AMD EPYC).", "r²SCAN single point in our DFT code (91 atoms): 626 s on 16 vCPUs (AMD EPYC)."]}